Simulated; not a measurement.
{"formula": "CaZn3O4", "space_group": "Cm", "property": "point defect", "of": {"defect": "F on O's site", "site": ["O", "2a", 0.5742, 0, 0.2545]}, "method": {"name": "HSE06 supercell at one k-point, with the atoms held where r²SCAN left them after a search in PBEsol, and corrected for its size", "program": "VASP 6.6.1, with our DFT code for the band gap and the permittivities, and pydefect 0.10.1 for the correction"}, "notes": ["Only the nearest neighbours are listed, so longer bonds may be left out.", "The remaining notes are on the crystal's structure and ground state.", "The gap of an oxide of Zn, Cd, In or tetravalent Sn in r²SCAN is often half the real one."], "caution": "Some of these results are doubtful; see the notes after them.", "structure": {"cell": {"a": 12.103, "b": 3.374, "c": 5.784, "beta": 117.89}, "sites": [["Ca", "2a", 0, 0, 0], ["Zn", "2a", 0.2402, 0, 0.8913], ["Zn", "2a", 0.5006, 0, 0.4877], ["Zn", "2a", 0.7557, 0, 0.4133], ["O", "2a", 0.0552, 0, 0.6887], ["O", "2a", 0.3087, 0, 0.2922], ["O", "2a", 0.5742, 0, 0.2545], ["O", "2a", 0.7935, 0, 0.7895]], "relaxed_in": "r²SCAN", "starting_structure": "a calculated one from the Alexandria database"}, "values": {"host_band_gap_eV": 3.02, "stable_charges": [1, 0], "transition_levels": [{"charges": "+1/0", "above_valence_band_eV": 2.98, "below_conduction_band_eV": 0.04, "kind": "shallow donor"}]}, "ground_state": {"method": "r²SCAN", "program": "our DFT code", "energy_above_hull_meV_per_atom": 100, "magnetic_order": "none"}, "notes_on_the_results": {"notes": ["Charges from +1 to −1 were calculated, in a supercell of 72 atoms whose images lie 10.1 Å apart. There, at one mean-value k-point, away from Γ, VASP relaxed ten defect structures with PBEsol, and then, with r²SCAN, the best at each charge that the defect held. A relaxation stops, often at its first step in the second functional, once it is predicted to gain under 4 meV more in the first or 8 meV in the second, and that gain is counted. One that runs out of steps may have up to 50 meV left. The size correction (after Kumagai and Oba) uses a static permittivity of 8.8 to 9.5 by axis. Of three sites it is on the one that is lowest at a charge of +1, by 0.18 and 0.23 eV in PBEsol. Its other charges were started only there, and on another site its levels may differ. Of the four sites that O has, only three were calculated.", "VASP then ran HSE06 on two of the defect's structures and on the perfect cell, with the atoms held. Those are the states that were stable in r²SCAN or might become so, and the hybrid hasn't tested any other charge. The valence-band top is the perfect cell's highest level, moved by r²SCAN's step from its k-point to the true top, and the gap of 3.0 eV is HSE06's by our DFT code.", "As the Fermi level rises through the gap, the defect's charge goes from +1 to 0. (+1/0) is shallow: no deeper state of its electron was found, and a hydrogen-like model with a calculated band mass of 0.26 free-electron masses binds it by roughly 0.043 eV. No negative state was found to be stable in the gap.", "Counting from the valence-band top, the study from r²SCAN's energies, in the same gap, has (+1/0) shallow, about 0.043 eV from the conduction-band bottom by a hydrogen-like model.", "At a charge of +1, it has 2 Zn at 2.15 to 2.21 Å and 2 Ca at 2.19 Å, where O had 2 Zn at 1.94 Å and 2 Ca at 2.14 Å.", "In HSE06 some of the charge is in a band at a charge of 0, so that state is left out.", "At a charge of −1 the extra electrons spread widely from each of the search's usual starting structures that settled in PBEsol, whose conduction band lies too low. So three distorted starting structures were relaxed again at a k-point where that band lies 0.95 eV higher. None gave a settled structure with those electrons localised in the gap. A DX centre isn't ruled out.", "These further numbers aren't settled. A state at a charge of 0 isn't counted, since some of the charge is in a band. If it is counted, then by HSE06's own states, at +1 and 0, (+1/0) lies 0.32 eV inside the conduction band. The energy of so spread an electron depends on the cell. At its one k-point, the perfect crystal's lowest empty level lies 0.75 eV above the conduction-band bottom, and the electron gains up to 0.14 eV by exchange with itself.", "A shallow level's depth isn't the hybrid's own, since the model takes its mass and permittivity from the study in r²SCAN. HSE06 often makes so wide a gap too narrow, by a few tenths of an eV or, in the widest, by over 2 eV, so levels may lie further from one edge or both than is given, and one just inside the true gap may be missed.", "The remaining notes are on the crystal's structure and ground state.", "Learned potentials relaxed some other structures of this formula and put them higher, and DFT didn't calculate them, so one may still be lower."], "on_the_method": {"known_error": "Twenty donors' levels were 0.13 eV from measured ones on average, but the eight deeper than 0.1 eV were 0.3 off and the worst 1.2."}}, "run_times": {"this_property": ["Our DFT code, r²SCAN single point (8 atoms, 96 k-points): 8 s on 4 vCPUs (AMD EPYC).", "Our DFT code, HSE06 single point with band energies (8 atoms, 108 k-points, bands at 1 k-point): 39 s on 16 vCPUs (AMD EPYC).", "Our DFT code, r²SCAN single point with band energies (8 atoms, 225 k-points, bands at 4 k-points): 11 s on 4 vCPUs (AMD EPYC).", "Our DFT code, r²SCAN DFPT Γ-point phonons, permittivity and Born charges with their ground state (8 atoms, 135 k-points, further k-points of its own for the field's response): 37 s on 16 vCPUs (AMD EPYC).", "pydefect, finite-size charge corrections, 10 runs: 2 to 3 s each on 4 vCPUs (Intel Xeon), summing to 21 s.", "Its runs, timed or not, include those on the perfect crystal, and the semilocal search for the defect's structures."]}}